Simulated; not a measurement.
{"formula": "Fr2KPdF6", "space_group": "I4/mmm", "property": "relaxed structure and formation energy", "method": {"name": "r²SCAN", "program": "dft", "known_error": "On oxides and halides in our tests, it missed measured formation enthalpies by 0.07 eV per atom and volumes by 1% on average."}, "notes": ["A learned potential took the relaxation's first steps, and DFT finished it. No distortion of lower symmetry was looked for, except any that an order of spins or orbitals brings, so the crystal may be unstable against one.", "The values with spin–orbit coupling rest on a further run, with no atom moved and the spins started along c. All the others leave it out.", "The hull is built from a list of measured and predicted phases of these elements, in the same method. Most of those were relaxed by a learned potential and then loosely by DFT, which in a few left the potential's cell as it was.", "A label such as F1 counts that element's sites, in the structure's order.", "Rough estimates, from structures that learned potentials relaxed, put some other structures of this formula higher, and DFT didn't calculate them.", "Nearly all the compounds of Fr from which the hull is built are copies of like elements' compounds, so a missing competing phase is likelier than usual.", "Francium has no stable isotope, so this crystal is radioactive.", "Its gap is called direct or indirect in the zone of the magnetic cell, which is twice as large as the crystal's primitive cell and folds its bands.", "r²SCAN can choose the wrong magnetic order, or give one to a crystal that really has none."], "caution": "Some of these results are doubtful; see the notes after them.", "values": {"formation_energy_eV_per_atom": -2.466, "energy_above_hull_meV_per_atom": 0, "band_gap_eV": 1.15, "gap_is_direct": false, "least_direct_gap_eV": 1.16, "density_g_per_cm3": 5.95, "volume_Å3_per_atom": 19.69, "magnetic_order": "antiferromagnetic", "kind_of_order_is_decided_in_this_method": true, "net_moment_μB_per_formula_unit": 0.0, "formation_energy_with_spin_orbit_eV_per_atom": -2.468, "band_gap_with_spin_orbit_eV": 1.14, "dimensions_of_bonding": 3, "is_polar": false, "nearest_neighbours_Å": {"Pd–F": 1.97, "K–F": 2.56, "Fr–F": 3.22}, "neighbours": {"Fr": "12 F (4 at 3.22 and 8 at 3.30 Å) [FrF₁₂ cuboctahedron]", "K": "6 F (2 at 2.56 and 4 at 2.58 Å) [KF₆ octahedron]", "Pd": "6 F (4 at 1.97 and 2 at 2.19 Å)", "F1": "1 Pd at 2.19 Å, 1 K at 2.56 Å and 4 Fr at 3.22 Å", "F2": "1 Pd at 1.97 Å, 1 K at 2.58 Å and 4 Fr at 3.30 Å"}, "lowest_mixture_of_other_formulas": [{"formula": "Fr2PdF5", "space_group": "P4/mmm", "share_of_atoms": 0.8, "formation_energy_eV_per_atom": -2.332, "structure_is_by_analogy": true}, {"formula": "KF", "space_group": "Fm-3m", "share_of_atoms": 0.2, "formation_energy_eV_per_atom": -2.929, "structure_is_from": "the Materials Project"}], "energy_above_that_mixture_meV_per_atom": -15}, "structure": {"cell": {"a": 6.434, "c": 9.513}, "sites": [["Fr", "4d", 0, 0.5, 0.25], ["K", "2a", 0, 0, 0], ["Pd", "2b", 0, 0, 0.5], ["F", "4e", 0, 0, 0.2693], ["F", "8h", 0.2835, 0.2835, 0]], "relaxed_in": "r²SCAN", "before_relaxation": {"source": "a guess, made by putting other elements into another crystal's structure, with its cell estimated from like compounds, by learned potentials and a fit to DFT's volumes", "space_group": "I4/mmm", "cell": {"a": 6.457, "c": 9.591}, "sites": [["Fr", "4d", 0, 0.5, 0.25], ["K", "2a", 0, 0, 0], ["Pd", "2b", 0, 0, 0.5], ["F", "4e", 0, 0, 0.2658], ["F", "8h", 0.282, 0.282, 0]]}}, "notes_on_the_results": {"notes": ["The lowest orders that were compared lie within 1 meV per magnetic atom of each other, so in this method the crystal would order only below about 10 K, if at all, unless other pairs of spins couple more strongly.", "The formation energy is relative to bcc Fr (a calculated form, as the solid has never been made), bcc K, fcc Pd (ferromagnetic in r²SCAN, unlike the real metal; the moments lower that metal by about 10 meV per Pd atom) and F₂ molecules.", "The relaxed crystal is itself among the listed phases, one built by analogy with a form of Cs₂KPdF₆.", "Without a U, the gap in r²SCAN of a compound with moments on an open d shell can be several times too narrow."]}, "run_times": {"relaxation_and_ground_state": ["The learned potential PET-MAD, first guess at the structure, which DFT may not use (10 atoms): 11 s on 4 vCPUs (Intel Xeon).", "r²SCAN single point, 7 runs: from 17 s (10 atoms, 75 k-points, light settings) to 72 s (20 atoms, 32 k-points, spin-polarised, light settings) on 4 vCPUs (Intel Xeon), summing to 5.5 min.", "r²SCAN single point, 2 runs (20 atoms, 108 k-points, spin-polarised): 15 to 22 s each on 16 vCPUs (AMD EPYC).", "r²SCAN relaxation, 2 runs (10 atoms, 75 k-points, spin-polarised): 50 s (3 steps) and 2.0 min (6 steps) on 4 vCPUs (Intel Xeon).", "r²SCAN relaxation, 2 runs (10 atoms, spin-polarised, 2 steps): 15 s (200 k-points) and 17 s (6×6×6 k-mesh) on 16 vCPUs (AMD EPYC).", "r²SCAN single point with band energies, 4 runs (20 atoms, spin-polarised): from 22 s (15 k-points, bands at 13 k-points) to 37 s (108 k-points, bands at 63 k-points) on 16 vCPUs, summing to 1.9 min.", "r²SCAN+SOC single point with band energies (20 atoms, 15 k-points, bands at 13 k-points): 78 s on 16 vCPUs (AMD EPYC).", "Together these used 1.7 vCPU-hours."]}}